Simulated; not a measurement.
{"formula": "Mg3PtO2(BO3)2", "space_group": "C2/m", "property": "Seebeck coefficient against doping and temperature", "of": {"carriers": "holes"}, "method": {"name": "Boltzmann equation at a constant relaxation time, on r²SCAN's bands with spin–orbit coupling", "program": "The DFT code and BoltzTraP2 26.3.1", "known_error": "In our only tests with gaps over 1 eV in r²SCAN, on three oxides and TiCoSb, whose gaps reach 2.2 eV, it fell short of all 14 measured coefficients, typically by a third. Our checks add no k-points between the lines that a note describes, so a value can occasionally be off by several times what they show, above all where many bands cross near an edge, as in a supercell."}, "notes": ["Each mass is that of one parabolic band with as many holes and the same conductivity or Seebeck coefficient.", "While one sign of carrier conducts, the coefficient depends on how the relaxation time changes with energy, and not on its length. The second set of values has scattering in proportion to the density of states, which in doped crystals missed measurements by more, nearly always falling short, and sometimes had the wrong sign.", "Doping only moves the Fermi level in the static crystal's bands, which is crude at 10²¹ per cm³. Phonon drag and polarons are left out, and whether the crystal can be so doped or so heated isn't calculated.", "The remaining notes are on the crystal's structure and ground state.", "In our tests on compounds of Rh, Ir, Pd, Pt or Au with oxygen or a halogen, the gap in r²SCAN was typically 30 to 50% narrower than HSE06's, which may itself be too wide."], "caution": "Some of these results are doubtful; see the notes after them.", "values": {"net_doping_per_cm3": [1e+18, 1e+19, 1e+20, 1e+21], "seebeck_coefficient_microvolt_per_K": {"300 K": [671, 473, 278, 110], "600 K": [758, 559, 362, 173], "900 K": [802, 604, 406, 211]}, "seebeck_coefficient_with_scattering_by_density_of_states_microvolt_per_K": {"300 K": [631, 433, 234, 58], "600 K": [702, 503, 306, 116], "900 K": [750, 552, 354, 160]}, "seebeck_coefficient_by_axis_microvolt_per_K": {"best conducting": {"300 K": [672, 474, 278, 109], "600 K": [752, 554, 356, 165], "900 K": [791, 593, 394, 198]}, "second": {"300 K": [668, 470, 274, 107], "600 K": [753, 555, 358, 168], "900 K": [796, 598, 400, 205]}, "third": {"300 K": [730, 533, 343, 190], "600 K": [880, 682, 484, 289], "900 K": [920, 722, 523, 323]}}, "conductivity_over_relaxation_time_1e18_per_ohm_m_s": {"300 K": [0.009, 0.089, 0.89, 8.1], "600 K": [0.0071, 0.071, 0.7, 6.3], "900 K": [0.0054, 0.054, 0.53, 4.9]}, "conductivity_over_relaxation_time_by_axis_1e18_per_ohm_m_s": {"best conducting": {"300 K": [0.013, 0.13, 1.3, 12], "600 K": [0.01, 0.1, 1.0, 9.2], "900 K": [0.0076, 0.076, 0.76, 6.8]}, "second": {"300 K": [0.013, 0.13, 1.3, 11], "600 K": [0.01, 0.1, 0.99, 8.8], "900 K": [0.0074, 0.074, 0.74, 6.7]}, "third": {"300 K": [0.00045, 0.0045, 0.046, 0.62], "600 K": [0.0008, 0.008, 0.081, 0.95], "900 K": [0.0011, 0.011, 0.11, 1.2]}}, "fermi_level_below_the_valence_band_top_eV": {"300 K": [-0.14, -0.08, -0.02, 0.07], "600 K": [-0.34, -0.22, -0.1, 0.03], "900 K": [-0.57, -0.39, -0.21, -0.02]}, "conductivity_mass_in_electron_masses": {"300 K": [3.1, 3.1, 3.2, 3.5], "600 K": [4.0, 4.0, 4.0, 4.4], "900 K": [5.2, 5.2, 5.3, 5.8]}, "seebeck_mass_in_electron_masses": {"300 K": [4.0, 4.0, 3.9, 4.1], "600 K": [3.9, 3.9, 3.9, 3.8], "900 K": [3.6, 3.6, 3.6, 3.5]}, "highest_power_factor_over_relaxation_time_1e10_W_per_m_K2_s": {"300 K": 10, "600 K": 19, "900 K": 22}, "doping_at_that_power_factor_per_cm3": {"300 K": 6e+20, "600 K": 1e+21, "900 K": 1e+21}, "seebeck_coefficient_at_that_power_factor_microvolt_per_K": {"300 K": 138, "600 K": 176, "900 K": 211}, "gap_of_these_bands_eV": 2.8}, "structure": {"cell": {"a": 16.818, "b": 3.118, "c": 5.214, "beta": 90.37}, "sites": [["Mg", "2a", 0, 0, 0], ["Mg", "4i", 0.185, 0, 0.3338], ["Pt", "2d", 0, 0.5, 0.5], ["B", "4i", 0.3503, 0, 0.1572], ["O", "4i", 0.0589, 0, 0.342], ["O", "4i", 0.3088, 0, 0.38], ["O", "4i", 0.3223, 0, 0.9164], ["O", "4i", 0.4363, 0, 0.1704]], "relaxed_in": "r²SCAN", "starting_structure": "a calculated one from the Open Quantum Materials Database"}, "ground_state": {"method": "r²SCAN", "program": "dft", "energy_above_hull_meV_per_atom": 0, "magnetic_order": "none"}, "notes_on_the_results": {"notes": ["The bands have a gap of 2.80 eV, against a gap of 2.78 eV without spin–orbit coupling.", "Within 0.3 eV of their top, the valence bands have maxima at the zone-boundary point k = (0.5, 0.5, 0) (one valley), at a point near k = (0.65, 0, 0.43) (2 valleys, 0.06 eV lower), at Γ (one valley, 0.16 eV lower), at a point near k = (0.5, 0.18, −0.17) (4 valleys, 0.17 eV lower) and further off at other points. Here k is in the reciprocal axes of the conventional cell. Valleys with a barrier of under 15 meV between them count as one. Where two bands cross, the interpolation can make the crossing look like a valley.", "The sums count the calculated bands' states within 1.2 eV of the band edges, with BoltzTraP2's limit on the Fermi function's argument (fd._FD_XMAX) set to 60. For the second set, our script finds the mean squared velocity at each energy in bins of 0.005 meV, on up to eight randomly shifted k-meshes.", "BoltzTraP2 interpolated the bands from 657 k-points that symmetry leaves distinct, and misses further points near the edges by about 1 meV. The crystal's lattice planes lie up to 8.4 Å apart, so each k-point near a band edge was put on a line of 16 across the zone, at right angles to those planes. As a check, the sums were repeated with lines of half as many, and with a Fourier series that is smoother from one line to the next, each time with other random shifts. That changes the given tables of Seebeck coefficients and conductivities by 2% or less, with a coefficient's size taken as at least 86 μV/K and at most 500.", "The values without an axis are for grains of all orientations side by side. In so low a symmetry the axes are the conductivity's principal ones, which are found anew at each doping and temperature. It can conduct under 5% as well along the third as it does at best, so the coefficient there is of little use.", "The highest power factor is sought among the dopings of 10¹⁷ to 10²¹ per cm³ that give the coefficient the carriers' own sign, and leave the Fermi level within 0.5 eV of the gap. At 900 K it is still rising at one of those limits."]}, "run_times": {"this_property": ["r²SCAN+SOC single point with band energies, 2 runs (14 atoms, 60 k-points): 12 s (bands at 86 k-points) and 22 s (bands at 165 k-points) on 16 vCPUs (Intel Xeon).", "r²SCAN+SOC single point with band energies, 2 runs (14 atoms, 60 k-points, bands at 226 k-points): 47 to 61 s each on 16 vCPUs (Intel Xeon).", "BoltzTraP2, band interpolation and Boltzmann transport, 3 runs (14 atoms, 7 bands): from 13 s (333 irreducible k-points) to 22 s (657 irreducible k-points) on 4 vCPUs (AMD EPYC), summing to 54 s.", "BoltzTraP2, band interpolation and search for valleys (14 atoms, 7 bands, 211 irreducible k-points): 3 s on 4 vCPUs (AMD EPYC).", "Together these used 42 vCPU-minutes."]}}